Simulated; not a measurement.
{"step": "cyclo[CCHCHCHCH]* → CHCHCHCHC*", "face": "Ir(111)", "about": "Part of a network of reactions for the thermal atomic layer deposition of Ir on itself. The slab was cut from the crystal at rev-vdW-DF2's lattice (a = 3.859 Å), and is 11.1 Å thick, with its lowest 67% of atoms held. In rev-vdW-DF2's tests of this slab with Cl, CO and an adatom, a finer k-mesh than the energies' moved an energy of adsorption by up to 0.02 eV (1.0%), a wider cell (where the site was the same) by 0.05 eV (2.3%), and more held layers by 0.06 eV (2.9%), where the percentages are of those energies' mean size.", "method": "Plane-wave PAW DFT in our DFT code. rev-vdW-DF2 made the structures and vibrations, from starts that learned potentials proposed, and r²SCAN+rVV10, optB88-vdW and RPBE are single points on those structures. optB88-vdW is close kin to rev-vdW-DF2, so their agreement shows little, and RPBE has no dispersion, so it binds large fragments too weakly. A star marks what is adsorbed. Each fragment is alone in its cell on a clean face, where a film that grows is crowded and rough. Energies are electronic, with no zero-point energy unless they say so. The slab is Ir96, with its lowest 64 atoms held, in a cell of 1.03 nm² by 27.5 Å, with a dipole correction. Its k-mesh is 2×2 shifted for structures and 3×3 shifted for energies, which are extrapolated from a Gaussian smearing of 0.2 eV. Each energy had a search for lower electronic states. rev-vdW-DF2's also tested for a magnet, and the other methods have spin only where it found one. Wavenumbers are with the slab held still, so by the reduced mass the stretch of a bond to one of its atoms is too low, by up to about half where that atom is much the lighter. Reactants and products are each at their lowest found, and apart, from runs that aren't among those timed here. Atoms count as bonded within 1.22 times the sum of their covalent radii plus 0.1 Å, and hollows of different stacking aren't told apart.", "search": "The learned potential PET-MAD began 18 scans and 40 guesses with the bonds half made, and refined the lowest, which it also tried at 24 other places. Another learned potential climbed from 32 copies of the lowest tops. DFT tried 4 of the lowest paths, and a lower one may exist. Moves between sites and conformers are taken to be faster than the step. One calculator jumped between all these structures, which is the likely cause of any warning on its trajectory's energy.", "known_errors": ["Against 15 barriers of small molecules on Ru, Rh, Ir and NiAl, derived from measurements (three are those of functionals that match molecular beams, one of them RPBE), the mean absolute error was 0.41 eV (46% of the mean size) in rev-vdW-DF2, 0.50 (55%) in r²SCAN+rVV10, 0.35 (39%) in optB88-vdW and 0.16 (18%) in RPBE. On average rev-vdW-DF2 put the 7 from the gas 0.56 eV (77%) too low, the 5 splittings on the surface 0.29 eV (31%) too low and the 3 recombinations 0.28 eV (22%) too high. In rev-vdW-DF2, 29 differences between them of over 0.2 eV (0.87 on average) were 58% off, and 86% had the right sign. So rev-vdW-DF2 missed our pass mark (0.2 eV and 25%, with differences under 50% off and 85% right in sign). RPBE met it. Trends between faces are barely tested. No measured case had a halogen, a precursor or a large ligand, or was on Mo or a silicide.", "A random 162 steps were searched again on PET-MAD alone, about three times as hard and from another seed. In rev-vdW-DF2 its top was over 0.1 eV lower (about 14% of a typical barrier) in 24, and that much higher in 11. Only 10 of the lower ones were converged saddles that lead to the products, and those were at most 0.5 eV lower.", "As a test of the program alone, VASP made r²SCAN+rVV10 single points on the same structures for 1099 steps of smaller fragments without spin. Its barriers differed from our DFT code's by a mean 0.004 eV (0.6% of their mean size), and by at most 0.03."], "outcome": "The top is a saddle that was converged on DFT's forces, with a negative curvature along its mode. DFT relaxations from its two sides gave the structures before and after it. Those could stop at 0.05 eV/Å, so either may be a shelf and no true minimum.", "top_above_the_reactants_eV": {"rev-vdW-DF2": 0.88, "r²SCAN+rVV10": 0.86, "optB88-vdW": 0.92, "RPBE": 0.9, "range": "0.06 eV, 7% of their mean size (0.06 eV without RPBE)"}, "reaction_energy_eV": {"rev-vdW-DF2": -0.77, "r²SCAN+rVV10": -0.87, "optB88-vdW": -0.73, "RPBE": -0.75, "range": "0.14 eV, 18% of their mean size (0.14 eV without RPBE)", "signs": "agree"}, "rates": {"about": "By transition-state theory, at kT/h over the highest in free energy of the top and the two sides, with no tunnelling, diffusion or count of equivalent paths. Where two fragments meet, a constant is per site, and is to be multiplied by both coverages. The adsorbate's atoms vibrate harmonically on a rigid slab, with imaginary modes and those under 50 cm⁻¹ raised to that, which understates the entropy of what is loosely bound.", "°C": [200, 300, 400], "forward": {"rev-vdW-DF2_zero_point_change_to_the_top_eV": -0.06, "rev-vdW-DF2_prefactor_over_the_top_at_300_°C_per_s": "7.6e+12", "log10_rate_constant_per_s": {"rev-vdW-DF2": [4.1, 5.6, 6.8], "r²SCAN+rVV10": [4.3, 5.9, 7.0], "optB88-vdW": [3.6, 5.3, 6.5], "RPBE": [3.9, 5.5, 6.7], "range": [0.7, 0.6, 0.5], "range_without_RPBE": [0.7, 0.6, 0.5]}}, "backward": {"rev-vdW-DF2_zero_point_change_to_the_top_eV": -0.05, "rev-vdW-DF2_prefactor_over_the_top_at_300_°C_per_s": "1.1e+13", "log10_rate_constant_per_s": {"rev-vdW-DF2": [-4.1, -1.1, 1.1], "r²SCAN+rVV10": [-4.9, -1.7, 0.5], "optB88-vdW": [-4.1, -1.1, 1.1], "RPBE": [-4.1, -1.0, 1.1], "range": [0.8, 0.7, 0.6], "range_without_RPBE": [0.8, 0.6, 0.6]}}}, "in_rev-vdW-DF2": {"apart": {"cyclo[CCHCHCHCH]*": "C to 2 Ir; C to 1 Ir (×4)", "CHCHCHCHC*": "C to 3 Ir; C to 1 Ir (×3); C to 2 Ir"}, "along_the_path": {"before": {"eV_against_the_top_on_the_structures_mesh": -0.85, "parting_C1–C2_Å": 1.5, "bonded": "C to 2 Ir; C to 1 Ir (×4)"}, "top": {"eV_against_the_top_on_the_structures_mesh": 0.0, "parting_C1–C2_Å": 2.0, "bonded": "C to 3 Ir; C to 1 Ir (×4)"}, "after": {"eV_against_the_top_on_the_structures_mesh": -1.59, "parting_C1–C2_Å": 2.9, "bonded": "C to 3 Ir; C to 2 Ir; C to 1 Ir (×3)"}}, "at_the_top": {"bonds_to_the_slab_Å": {"C1–Ir(s)": [1.99, 2.2, 2.21], "C2–Ir(s)": [1.96], "C4–Ir(s)": [2.15], "C6–Ir(s)": [2.25], "C8–Ir(s)": [2.13]}, "own_bonds_Å": {"C2–H3": 1.1, "C2–C4": 1.48, "C4–H5": 1.1, "C4–C6": 1.49, "C6–H7": 1.09, "C1–C8": 1.45, "C6–C8": 1.43, "C8–H9": 1.09}, "bader_charge_e": -0.39, "bader_charges_e": {"C1": -0.37, "C2": -0.14, "H3": 0.08, "C4": -0.07, "H5": 0.06, "C6": -0.06, "H7": 0.07, "C8": -0.06, "H9": 0.09}, "work_function_eV": {"clean": 5.75, "with_it": 4.68}, "d_band_centre_of_the_bonded_atoms_when_clean_eV": -2.13, "largest_move_of_a_slab_atom_Å": 0.23, "wavenumbers_cm-1": "359i 168 238 289 338 400 446 547 589 634 737 785 819 874 913 931 987 1052 1109 1138 1233 1285 1329 2994 3015 3075 3086", "structure_Å": "C1 0.00 0.00 1.45; C2 0.79 -1.77 1.95; H3 0.25 -2.29 2.75; C4 2.20 -1.35 2.11; H5 2.79 -1.90 2.85; C6 2.25 0.13 2.24; H7 3.12 0.61 2.68; C8 0.96 0.77 2.21; H9 0.71 1.72 2.68; Ir(s) 1.62 0.80 0.19; Ir(s) 0.12 -1.73 0.10; Ir(s) -1.29 0.72 0.12; Ir(s) 2.92 -1.68 0.10"}}, "run_times": ["a search for a fragment's poses with the learned potential PET-MAD (105 atoms): 1,195 s on 16 vCPUs (AMD EPYC).", "a search for a step's saddles with the learned potential PET-MAD (105 atoms): 901 s on 16 vCPUs (AMD EPYC).", "rev-vdW-DF2 search for a saddle and its ends in our DFT code, with the learned potential PET-MAD choosing the steps, 2 runs (105 atoms): 664 to 1,311 s each on 16 vCPUs (AMD EPYC).", "rev-vdW-DF2 relaxation of a slab in our DFT code (96 atoms): 58 s on 16 vCPUs (AMD EPYC).", "rev-vdW-DF2 single point on a slab in our DFT code, with a search for lower electronic states, 3 runs (96 to 105 atoms): 30 to 704 s each on 16 vCPUs (AMD EPYC).", "r²SCAN+rVV10 single point on a slab in our DFT code, with a search for lower electronic states, 2 runs (96 to 105 atoms): 206 to 341 s each on 16 vCPUs (AMD EPYC).", "optB88-vdW single point on a slab in our DFT code, with a search for lower electronic states, 2 runs (96 to 105 atoms): 52 to 126 s each on 16 vCPUs (AMD EPYC).", "RPBE single point on a slab in our DFT code, with a search for lower electronic states, 2 runs (96 to 105 atoms): 39 to 84 s each on 16 vCPUs (AMD EPYC).", "searches for saddles and their ends with a learned potential, and not DFT (105 atoms): 16 s on one shared H100.", "rev-vdW-DF2 force constants of an adsorbate by finite differences in our DFT code, 2 runs (105 atoms): 742 to 1,062 s each on 16 vCPUs (AMD EPYC)."]}